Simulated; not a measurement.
{"formula": "Rb2GeB4O9", "space_group": "P2_1", "property": "surface energy and band edges", "of": {"face": "(1 0 -1)", "termination": "Rb, with O at 0.75 Å and RbGeB2O5 at 1.14 Å beneath it as cut"}, "method": {"name": "r²SCAN on a slab", "program": "dft"}, "notes": ["The cut isn't flat, but goes round some atoms.", "The cut breaks 15.0 Rb–O (2.90 to 3.53 Å), 4.1 B–O (1.45 to 1.51 Å) and 1.4 Ge–O (1.74 Å) bonds per nm², for the two new faces together.", "The slab is bare and stoichiometric. A learned potential (PET-OMat) chose its cut and starting positions, from which r²SCAN relaxed it.", "The remaining notes are on the crystal's structure and ground state.", "The gap in r²SCAN is typically 20 to 30% too narrow, by our tests."], "caution": "Some of these results are doubtful; see the notes after them.", "structure": {"cell": {"a": 6.623, "b": 9.941, "c": 13.247, "beta": 90.39}, "sites": [["Rb", "2a", 0.2069, 0, 0.1266], ["Rb", "2a", 0.2456, 0.7248, 0.3843], ["Rb", "2a", 0.2719, 0.7218, 0.8643], ["Rb", "2a", 0.2787, 0.9426, 0.6182], ["Ge", "2a", 0.2424, 0.2161, 0.3699], ["Ge", "2a", 0.2553, 0.2257, 0.8837], ["B", "2a", 0.0062, 0.5281, 0.1754], ["B", "2a", 0.0985, 0.5527, 0.6613], ["B", "2a", 0.1578, 0.39, 0.0442], ["B", "2a", 0.1634, 0.4115, 0.5157], ["B", "2a", 0.3063, 0.3907, 0.2074], ["B", "2a", 0.3637, 0.4173, 0.7447], ["B", "2a", 0.4303, 0.5495, 0.5934], ["B", "2a", 0.4559, 0.5297, 0.0754], ["O", "2a", 0.0155, 0.9754, 0.9195], ["O", "2a", 0.0224, 0.4637, 0.5792], ["O", "2a", 0.0643, 0.1314, 0.2967], ["O", "2a", 0.0826, 0.3095, 0.9591], ["O", "2a", 0.0916, 0.3115, 0.4531], ["O", "2a", 0.1169, 0.1332, 0.7932], ["O", "2a", 0.1419, 0.4825, 0.2448], ["O", "2a", 0.1696, 0.4614, 0.7464], ["O", "2a", 0.2336, 0.3087, 0.1253], ["O", "2a", 0.2657, 0.6331, 0.6264], ["O", "2a", 0.3159, 0.4854, 0.0073], ["O", "2a", 0.3589, 0.4542, 0.5122], ["O", "2a", 0.3909, 0.3123, 0.2894], ["O", "2a", 0.4028, 0.1248, 0.4495], ["O", "2a", 0.4158, 0.1287, 0.9609], ["O", "2a", 0.4294, 0.3208, 0.8133], ["O", "2a", 0.4744, 0.4813, 0.1711], ["O", "2a", 0.494, 0.9637, 0.3203]], "relaxed_in": "r²SCAN", "starting_structure": "a measured one from the Crystallography Open Database", "slab": {"atoms": 128, "thickness_A": 11.9, "surface_cell": {"a": 9.94, "b": 14.77, "gamma": 90.0}}}, "values": {"surface_energy_J_per_m2": null, "ionisation_energy_eV": null, "electron_affinity_eV": null}, "ground_state": {"method": "r²SCAN", "program": "dft", "energy_above_hull_meV_per_atom": 0, "magnetic_order": "none"}, "notes_on_the_results": {"notes": ["More than 3.5 Å below the face, neighbouring atoms move 0.5 Å against each other as the slab relaxes, so it may no longer be a piece of this crystal. So its figures are unreliable, and none is given as a value."], "on_the_method": {"known_error": "None applies, since it gives no value."}}, "run_times": {"this_property": ["The learned potential PET-OMat, first guess at the structure, which DFT may not use (64 atoms): 32 s on 4 vCPUs (Intel Xeon).", "The learned potential PET-OMat, screening and relaxations of candidate slabs, 4 runs: from 6.8 min (at most 128 atoms, 1 face) to 18 min (at most 200 atoms, 4 faces) on 16 vCPUs (AMD EPYC), summing to 50 min.", "r²SCAN relaxation in a fixed cell, 8 runs (cell with vacuum): from 42 s (64 atoms, 6 k-points, 10 steps) to 7.4 min (128 atoms, 4 k-points, 13 steps) on 16 vCPUs, summing to 23 min.", "r²SCAN single point, 13 runs: from 19 s (128 atoms, 2 k-points, cell with vacuum) to 3.9 min (192 atoms, 6 k-points, cell with vacuum) on 16 vCPUs, summing to 15 min.", "r²SCAN single point with band energies, 5 runs: from 18 s (64 atoms, 18 k-points, bands at 1 k-point) to 3.8 min (192 atoms, 6 k-points, bands at 12 k-points, cell with vacuum) on 16 vCPUs, summing to 10 min.", "HSE06 single point with band energies (64 atoms, 8 k-points, bands at 2 k-points): 46 s on 32 vCPUs (Intel Xeon).", "HSE06 single point, 2 runs (128 atoms, 2 k-points, cell with vacuum): 3.0 to 4.1 min each on 16 vCPUs (Intel Xeon).", "Together these used 28 vCPU-hours.", "These runs were for 5 cuts of its faces together."]}}